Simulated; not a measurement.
{"series": "Loss of a proton from Ru(III) with 1 × ethylenediaminetetraacetate, at a net charge of q", "what_changes": "the net charge q, by protons", "about": "These values are gathered from the members' own records, and the series may have further members that aren't given here. A pair of members is compared in the methods that have both. The methods disagree on it if two put it in opposite orders, each by more than any stated margin, and it's otherwise too close to tell if one is within that margin. Signs are counted likewise. A percentage is null where the mean size is within the margin. Agreement between methods doesn't show that they're right.", "quantities": [{"quantity": "pKa, with 12 outer waters", "methods_and_checks": ["Single points in def2-TZVPD and SMD water, with any CCSD(T) in a local approximation (DLPNO) and near its basis limit, on B3LYP-D4's structures and vibrations of the lowest forms that a learned potential proposed, at 25 °C. Any CCSD(T) has ωB97M-V's outer waters. All methods share their arrangements, which scatter by about 6 kJ/mol a solute, so small differences between members may be chance. Against 183 pKa values of complexes and oxoacids that were measured, or follow from measured constants, ωB97M-V's values with 12 outer waters were 1.6 powers of ten off on average (26% of their mean size), with a mean error of −0.3. The other methods' average misses were: PBE0-D3(BJ) 2.2, r²SCAN-D4 2.6, CCSD(T) 2.1 (on 81). Between like-charged cases that differ only in the ion or the ligand, the 1548 changes were off by 55% of their measured mean size, and 90% of the 1221 of a power of ten or more had the right sign. Within one oxidation state, the 563 changes were off by 80% of their measured mean size, and 85% of the 362 of a power of ten or more had the right sign. The check of ωB97M-V, whose marks were 2 powers of ten, 50% and 85%, was missed. "], "members": [{"member": "q = 0", "note": "[Ru(C₁₀H₁₃N₂O₈)(H₂O)] ⇌ [Ru(C₁₀H₁₂N₂O₈)(H₂O)]⁻ + H⁺. Its record lists a doubt.", "ωB97M-V": 1.1, "PBE0-D3(BJ)": -0.5, "r²SCAN-D4": -0.6}, {"member": "q = −1", "note": "[Ru(C₁₀H₁₂N₂O₈)(H₂O)]⁻ ⇌ [Ru(C₁₀H₁₂N₂O₈)(OH)]²⁻ + H⁺. Its record lists a doubt.", "ωB97M-V": 6.1, "PBE0-D3(BJ)": 7.4, "r²SCAN-D4": 6.1}], "agreement": {"margin": 0.5, "all methods": {"on_each_member's_sign": {"agree": 1, "disagree": 1}, "on_each_pair's_order": {"agree": 1, "disagree": 0}}, "PBE0-D3(BJ) against ωB97M-V": {"on_each_member's_sign": {"agree": 1, "disagree": 0, "too_close_to_tell": 1}, "on_each_pair's_order": {"agree": 1, "disagree": 0}, "mean_difference": -0.15, "mean_absolute_difference_as_percent_of_the_mean_size": 40.3, "mean_absolute_difference_in_changes_between_members_as_percent_of_their_mean_size": 58.0}, "r²SCAN-D4 against ωB97M-V": {"on_each_member's_sign": {"agree": 1, "disagree": 1}, "on_each_pair's_order": {"agree": 1, "disagree": 0}, "mean_difference": -0.85, "mean_absolute_difference_as_percent_of_the_mean_size": 23.6, "mean_absolute_difference_in_changes_between_members_as_percent_of_their_mean_size": 34.0}}}, {"quantity": "pKa, with no outer waters", "methods_and_checks": ["Single points in def2-TZVPD and SMD water, with any CCSD(T) in a local approximation (DLPNO) and near its basis limit, on B3LYP-D4's structures and vibrations of the lowest forms that a learned potential proposed, at 25 °C. Each species' form was chosen by ωB97M-V, allowing for outer waters, and so needn't be its lowest without them, or in another method. Against 184 pKa values of complexes and oxoacids that were measured, or follow from measured constants, ωB97M-V's values with no outer waters were 3.7 powers of ten off on average (61% of their mean size), with a mean error of −1.6. The other methods' average misses were: PBE0-D3(BJ) 3.7, r²SCAN-D4 3.6, LC-ωPBE-D3(BJ) 3.8, CCSD(T) 4.3 (on 98). Between like-charged cases that differ only in the ion or the ligand, the 1583 changes were off by 91% of their measured mean size, and 87% of the 1256 of a power of ten or more had the right sign. Within one oxidation state, the 564 changes were off by 118% of their measured mean size, and 85% of the 363 of a power of ten or more had the right sign. The check of ωB97M-V, whose marks were 2 powers of ten, 50% and 85%, was missed. "], "members": [{"member": "q = 0", "note": "[Ru(C₁₀H₁₃N₂O₈)(H₂O)] ⇌ [Ru(C₁₀H₁₂N₂O₈)(H₂O)]⁻ + H⁺. Its record lists a doubt.", "ωB97M-V": 0.7, "PBE0-D3(BJ)": 2.8, "r²SCAN-D4": 1.5, "LC-ωPBE-D3(BJ)": 3.1}, {"member": "q = −1", "note": "[Ru(C₁₀H₁₂N₂O₈)(H₂O)]⁻ ⇌ [Ru(C₁₀H₁₂N₂O₈)(OH)]²⁻ + H⁺. Its record lists a doubt.", "ωB97M-V": 8.7, "PBE0-D3(BJ)": 12.6, "r²SCAN-D4": 10.8, "LC-ωPBE-D3(BJ)": 11.9}], "agreement": {"margin": 0.5, "all methods": {"on_each_member's_sign": {"agree": 2, "disagree": 0}, "on_each_pair's_order": {"agree": 1, "disagree": 0}}, "PBE0-D3(BJ) against ωB97M-V": {"on_each_member's_sign": {"agree": 2, "disagree": 0}, "on_each_pair's_order": {"agree": 1, "disagree": 0}, "mean_difference": 3.0, "mean_absolute_difference_as_percent_of_the_mean_size": 63.8, "mean_absolute_difference_in_changes_between_members_as_percent_of_their_mean_size": 22.5}, "r²SCAN-D4 against ωB97M-V": {"on_each_member's_sign": {"agree": 2, "disagree": 0}, "on_each_pair's_order": {"agree": 1, "disagree": 0}, "mean_difference": 1.45, "mean_absolute_difference_as_percent_of_the_mean_size": 30.9, "mean_absolute_difference_in_changes_between_members_as_percent_of_their_mean_size": 16.3}, "LC-ωPBE-D3(BJ) against ωB97M-V": {"on_each_member's_sign": {"agree": 2, "disagree": 0}, "on_each_pair's_order": {"agree": 1, "disagree": 0}, "mean_difference": 2.8, "mean_absolute_difference_as_percent_of_the_mean_size": 59.6, "mean_absolute_difference_in_changes_between_members_as_percent_of_their_mean_size": 10.0}}}]}